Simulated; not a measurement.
{"subject": "Diffusion of one Au adatom on Ta(100)", "series": ["Adatoms on Ta(100), in which the adatom changes", "Au adatoms on metals' bcc (100) faces, in which the substrate's metal changes"], "substrate": "The cell has Ta₉₆ and one adatom, in 13.18 × 13.18 Å at 90°, and is 23.7 Å high. It was cut from the bcc crystal (a = 3.294 Å in r²SCAN+rVV10), and its lowest 32 atoms are held. The clean slab was relaxed in each semilocal method, also from one random shake, which found nothing lower by over 0.02 eV. No other reconstruction was tried, whatever the real face does.", "method": {"r²SCAN+rVV10": "Plane-wave PAW in the DFT code, with a cutoff of 450 eV (the middle of a smooth one), 3 × 3 k-points centred on Γ, Gaussian smearing of 0.15 eV extrapolated to zero, and a dipole correction. Sites and saddles were run without spin, unless a test of each found a lower magnetic state. Each site and saddle is converged to 0.03 eV/Å on DFT's own forces, and each saddle's DFT curvature along its path is negative or nearly zero, unless a doubt says otherwise. Forces had an SCF tolerance of 1e-6 eV an atom, which is looser than the default. Each energy had the default, and the program's search for lower electronic states.", "PBEsol": "Converged in the same way at its own lattice constant (-0.4%), with a cutoff of 420 eV. Its points began at r²SCAN+rVV10's, and it had no search of its own for other sites or paths.", "RPBE": "Converged in the same way at its own lattice constant (+1.4%), with a cutoff of 420 eV. Its points began at r²SCAN+rVV10's, and it had no search of its own for other sites or paths.", "search": "The learned potential PET-MAD-S v1.6.0, corrected to this case's 11 r²SCAN+rVV10 points, proposed the structures. From 5 unlike places it found 1 site and traced 1 path between sites, and 2 exchanges with one surface atom, of which DFT followed the lowest if it came within about 0.6 eV of the hops. Every energy here is DFT's, but which sites a saddle joins, and the stability of each point in other directions, rest on that corrected potential. An exchange that DFT didn't follow can still end far below the adatom's lowest site.", "left_out": "The energies have no zero-point or thermal part, and no spin–orbit coupling. The cell is neutral, and the surface has no defects but those named."}, "known_errors": ["Against 87 measured barriers on flat faces, mostly of metals, r²SCAN+rVV10's median error is 26% (0.08 eV), more often too high than too low, which misses our mark of 20%. Between cases that share an adatom or a substrate and differ by over 0.1 eV, it has the right order in 169 of 186 pairs, with a mean error of 47% of the mean difference. The measurements have errors too, and those of different laboratories sometimes differ severalfold. On the 67 that all three have, the median errors are 25% in r²SCAN+rVV10, 26% in PBEsol and 19% in RPBE.", "Against 26 measured adsorption energies of metal atoms, nearly all on metals, r²SCAN+rVV10's median error is 26% (0.53 eV; always guessing the measured median gives 15%), and it binds too strongly in 21. That misses our mark of 10%.", "A harder search from other starts, begun on another potential, was made for 24 random cases of this sort. It changed none of 31 barriers by over 0.03 eV, and 2 more had a value in only one of the searches. Rearranged structures are only met by chance, and it met one over 0.1 eV below the usual search's lowest in 1 of those cases. In one its lowest site was 1.6 eV (20%) higher.", "In 15 random cases on flat metals, two more layers with a finer k-mesh and more vacuum changed barriers by a mean of 0.01 eV (2% of their mean size) and at most 0.03 eV, and adsorption energies by a mean of 0.04 eV (1% or less of their mean size) and at most 0.14 eV. In 1 case the larger cell gave no barrier. In one more the two cells' lowest sites were unlike structures, 2.8 eV apart.", "In 11 random cases on flat metals, a wider cell changed barriers by a mean of 0.01 eV (3% of their mean size) and at most 0.07 eV, and adsorption energies by a mean of 0.04 eV (1% of their mean size) and at most 0.11 eV. In one more the two cells' lowest sites were unlike structures, 1.1 eV apart."], "meanings": "An adsorption energy is from the clean slab and the free atom, and is negative where the atom binds. A barrier for hopping is the highest saddle on the lowest route that was found from the adatom's lowest site to a copy of it, less that site's energy. A structure counts as rearranged, and not as a site, if an atom of the slab has left its place, or if the adatom lies over 2 Å below where it would touch the slab from above (by covalent radii).", "energies_eV": {"barrier for hopping, in the easiest direction": {"r²SCAN+rVV10": 0.612, "PBEsol": 0.637, "RPBE": 0.405}, "adsorption energy": {"r²SCAN+rVV10": -4.775, "PBEsol": -4.688, "RPBE": -3.686}}, "agreement_between_methods": ["The barrier for hopping spans 0.232 eV among these 3 methods, or 42% of their mean size.", "The adsorption energy spans 1.089 eV among these 3 methods, or 25% of their mean size.", "They agree on the sign of each energy that more than one of them gives."], "rates_per_second": {"about": "At 25, 100, 250 and 400 °C, for crossing one copy of that saddle from the site that its barrier counts from, by transition-state theory with no tunnelling or recrossing. Every method takes r²SCAN+rVV10's prefactors, which treat the adatom alone, on a held slab, as a quantum harmonic oscillator. The prefactors haven't been checked against measurements, and an error of 0.1 eV in a barrier changes a rate 49-fold at 25 °C and 5.6-fold at 400 °C.", "hopping, in the easiest direction": {"prefactor": "1.3e12, 1.3e12, 1.3e12, 1.3e12 (from vibrations of 1.7, 1.8 and 2.7 THz at the site, and 1.9 and 3.3 THz across the saddle)", "r²SCAN+rVV10": "6.0e1, 7.2e3, 1.7e6, 3.5e7", "PBEsol": "2.3e1, 3.3e3, 9.7e5, 2.3e7", "RPBE": "1.9e5, 4.5e6, 1.7e8, 1.2e9", "fastest_over_slowest": "8.3e3, 1.4e3, 1.7e2, 55"}}, "routes_in_r²SCAN+rVV10": {"barrier for hopping, in the easiest direction": "Routes of this height span the whole plane. On the corrected potential one of them has 1 move, of 3.3 Å, and advances by (3.3, 0.0) Å."}, "sites_and_saddles_in_r²SCAN+rVV10": {"lowest site": {"place": "a fourfold hollow", "nearest_neighbours_A": "4 Ta at 2.83, 1 Ta at 3.28", "height_over_the_clean_slab's_outermost_atom_A": 1.75, "most_displaced_atom_of_the_slab": "Ta, by 0.09 Å", "adatom's_Bader_charge_e": -0.94, "adatom's_Hirshfeld_moment_muB": 0.0, "change_in_the_work_function_eV": 0.07, "atoms_around_the_adatom_A": "Au 0.00 0.00 0.00; Ta 1.59 1.59 -1.71; Ta -1.59 1.59 -1.71; Ta -1.59 -1.59 -1.71; Ta 1.59 -1.60 -1.71; Ta 0.00 0.00 -3.28"}, "saddle of the hop": {"energy_over_the_lowest_site_eV": 0.612, "place": "a bridge", "nearest_neighbours_A": "2 Ta at 2.67", "height_over_the_clean_slab's_outermost_atom_A": 2.22, "most_displaced_atom_of_the_slab": "Ta, by 0.10 Å", "adatom's_Bader_charge_e": -0.75, "adatom's_Hirshfeld_moment_muB": 0.0, "change_in_the_work_function_eV": -0.02, "adatom's_rough_share_of_the_motion_along_the_path": 0.98, "atoms_around_the_adatom_A": "Au 0.00 0.00 0.00; Ta 0.00 1.58 -2.15; Ta 0.00 -1.59 -2.15; Ta 1.64 0.00 -3.71; Ta -1.64 0.00 -3.71; Ta 3.25 1.63 -2.22; Ta -3.25 1.63 -2.22; Ta 3.25 -1.63 -2.22; Ta -3.26 -1.63 -2.22"}}, "clean_surface": {"work_function_eV": {"r²SCAN+rVV10": 3.9, "PBEsol": 3.87, "RPBE": 3.62}, "top_layer's_d_band_centre_from_the_Fermi_level_eV": {"r²SCAN+rVV10": {"Ta": 0.92}}}, "free_atom": {"moment_muB": {"r²SCAN+rVV10": 1.0, "PBEsol": 1.0, "RPBE": 1.0}}, "run_times": ["r²SCAN+rVV10 relaxation of a bulk metal in the DFT code (1 atoms): 12 s on 8 vCPUs (AMD EPYC).", "r²SCAN+rVV10 relaxation of a clean slab (96 atoms): 1,426 s on 16 vCPUs (AMD EPYC).", "search for sites and paths on the learned potential PET-MAD-S v1.6.0 (97 atoms): 279 s on 8 vCPUs (AMD EPYC).", "r²SCAN+rVV10 single points that steer the search in the DFT code, 2 runs (97 atoms): 12 to 28 s each on one H100.", "search for sites and paths on the learned potential PET-MAD-S v1.6.0, corrected to the DFT points so far, 2 runs (97 atoms): 135 to 157 s each on 8 vCPUs (AMD EPYC, Intel Xeon).", "r²SCAN+rVV10 points that settle a minimum, and its search for lower states, in the DFT code (97 atoms): 77 s on one H100.", "r²SCAN+rVV10 points that settle a saddle, and its search for lower states, in the DFT code (97 atoms): 80 s on one H100.", "r²SCAN+rVV10 single point of a clean slab, with the search for lower states, in the DFT code (96 atoms): 3,203 s on 16 vCPUs (AMD EPYC).", "r²SCAN+rVV10 states of a free atom in the DFT code (1 atoms): 21 s on 8 vCPUs (AMD EPYC).", "r²SCAN+rVV10 single points for the adatom's vibrations in the DFT code, 2 runs (97 atoms): 33 to 34 s each on one H100.", "PBEsol relaxation of a bulk metal in the DFT code (1 atoms): 8 s on 8 vCPUs (AMD EPYC).", "PBEsol relaxation of a clean slab, 2 runs (96 atoms): 50 to 502 s each on 16 vCPUs (AMD EPYC).", "PBEsol single point of a clean slab, with the search for lower states, in the DFT code (96 atoms): 601 s on 16 vCPUs (AMD EPYC).", "PBEsol states of a free atom in the DFT code (1 atoms): 10 s on 8 vCPUs (AMD EPYC).", "PBEsol points that settle a minimum, and its search for lower states, in the DFT code (97 atoms): 76 s on one H100.", "PBEsol points that settle a saddle, and its search for lower states, in the DFT code (97 atoms): 46 s on one H100.", "RPBE relaxation of a bulk metal in the DFT code (1 atoms): 9 s on 8 vCPUs (AMD EPYC).", "RPBE relaxation of a clean slab, 2 runs (96 atoms): 108 to 612 s each on 16 vCPUs (AMD EPYC, Intel Xeon).", "RPBE single point of a clean slab, with the search for lower states, in the DFT code (96 atoms): 774 s on 16 vCPUs (Intel Xeon).", "RPBE states of a free atom in the DFT code (1 atoms): 9 s on 8 vCPUs (AMD EPYC).", "RPBE points that settle a minimum, and its search for lower states, in the DFT code (97 atoms): 52 s on one H100.", "RPBE points that settle a saddle, and its search for lower states, in the DFT code (97 atoms): 50 s on one H100."]}